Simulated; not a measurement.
{"formula": "RbKHfO3", "space_group": "C2/c", "property": "Bader charges", "method": {"name": "r²SCAN, with Bader's analysis of the density", "program": "our DFT code", "known_error": "In our tests on over 100 crystals, our DFT code's and VASP's mean charges of an element differed by 0.01 e in the median, and by about 0.3 e at most, in perchlorates, where our DFT code's match a calculation with all the electrons."}, "notes": ["A Bader charge is not an oxidation state: in a salt it's usually smaller, and in an alloy it also counts how the atoms share the space.", "Our own script averages the atoms' charges, and gives any maximum of the density on a bond between two like atoms of a non-metal or metalloid to those atoms.", "The values leave out spin–orbit coupling.", "The remaining notes are on the crystal's structure and ground state.", "The gap in r²SCAN is typically 20 to 30% too narrow, by our tests."], "structure": {"cell": {"a": 6.372, "b": 12.471, "c": 5.828, "beta": 97.12}, "sites": [["Rb", "4e", 0, 0.2557, 0.25], ["K", "4e", 0, 0.5858, 0.25], ["Hf", "4e", 0, 0.9485, 0.25], ["O", "4e", 0, 0.7944, 0.25], ["O", "8f", 0.2026, 0.023, 0.498]], "relaxed_in": "r²SCAN", "starting_structure": "a calculated one, made by putting other elements into a structure from the Materials Project or the Crystallography Open Database and relaxing it with the learned potential PET-OMat"}, "values": {"mean_charges_e": {"Rb": 0.85, "K": 0.83, "Hf": 2.54, "O": -1.4}, "mean_basin_volumes_Å3": {"Rb": 28.1, "K": 19.1, "Hf": 11.7, "O": 18.7}}, "ground_state": {"method": "r²SCAN", "program": "our DFT code", "energy_above_hull_meV_per_atom": 7, "magnetic_order": "none"}, "run_times": {"this_property": ["Our DFT code, r²SCAN single point with Bader charges (12 atoms, 192 k-points): 40 s on 4 vCPUs (Intel Xeon)."]}}